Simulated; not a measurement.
{"formula": "IrCuSn4", "space_group": "I4_1/amd", "property": "optical response and colour of a metal", "method": {"name": "r²SCAN", "program": "dft", "known_error": "In our tests on 21 metals, its reflectance near 633 nm missed the measured one by 4 percentage points in the median, but by 19 to 28 in copper, TiN and AuAl₂, and in an earlier test by 38 in VN."}, "notes": ["The spectrum is that of independent particles, without local fields or spin–orbit coupling. The free electrons' damping isn't calculated, but taken as 0.1 eV. The transitions between bands are smeared by 0.1 eV, and their lifetimes, which would smooth peaks and dips, are left out.", "A reflectance is a flat surface's at normal incidence, and the colour is that of its mirror reflection in daylight. They and ε are means over polarisations. The film is free-standing and has that mean ε, and the sunlight is AM1.5G. The sphere is far smaller than the wavelength, and a value for a range is a mean over photon energy. The dip is the lowest clear local minimum from 390 to 750 nm, and its place is only rough.", "The lowest plasmon is taken as the first energy at which ε₁ rises through zero with an ε₂ under 2, or under 5 if that zero is sharp. The strongest peak of energy loss can lie far higher. Over 8 eV ε₁ often grazes zero, so the plasmon can be many eV wide, and another zero could have counted. Its energy hasn't been tested against measurement.", "The remaining notes are on the crystal's structure and ground state.", "r²SCAN puts grey tin, the reference for Sn, about 0.1 eV per atom too far below white tin, the metal (against the real difference in Mehl et al., arXiv:2010.07168). So a metal's formation energy can be about 0.1 eV too high for each Sn atom, as our fit to measured intermetallics also finds, with a wide scatter. That changes its energy above the hull only where elemental Sn is a competing phase."], "structure": {"origin_choice": 2, "cell": {"a": 6.368, "c": 12.831}, "sites": [["Ir", "4a", 0, 0.75, 0.125], ["Cu", "4b", 0, 0.25, 0.375], ["Sn", "16f", 0.2513, 0, 0]], "relaxed_in": "r²SCAN", "starting_structure": "a calculated one from the Alexandria database"}, "values": {"unscreened_plasma_energy_of_free_electrons_eV": 4.69, "polarisation_of_plasmon_and_onset": "none, as they are those of the mean ε", "lowest_plasmon_eV": 14.93, "interband_onset_eV": null, "reflectance_percent": {"450 nm": 58, "550 nm": 66, "633 nm": 65, "650 nm": 64}, "permittivity_at_633_nm": {"ε1": -6.8, "ε2": 33}, "dip_in_reflectance": {"wavelength_nm": 740, "reflectance_percent": 61}, "interband_ε2": {"0.5 eV": 52, "0.75 eV": 47, "1 eV": 44, "1.25 eV": 39, "1.5 eV": 31, "2 eV": 31, "3 eV": 14, "5 eV": 9.8}, "plasmonic_quality_−ε1/ε2_at_633_nm": 0.21, "colour_CIELAB": {"L*": 84, "a*": -2, "b*": 6, "C*": 6}, "sunlight_absorbed_by_an_opaque_piece_percent": 36, "daylight_through_a_10_nm_film_percent": 17, "width_of_hyperbolic_range_eV": 0.0, "absorption_of_a_small_sphere_in_water_um2_per_um3": {"400 to 700 nm": 14, "700 to 1350 nm": 4.0}, "mean_interband_ε2_from_800_to_2500_nm": 42}, "ground_state": {"method": "r²SCAN", "program": "dft", "energy_above_hull_meV_per_atom": 46, "magnetic_order": "none"}, "notes_on_the_results": {"notes": ["With the transitions between bands, the lowest plasmon lies at 14.93 eV, where the mean ε₁ rises through zero and ε₂, with the free electrons' part, is 0.61.", "The mean ε₂ of the transitions between bands is already over 1 at 0.3 eV, the lowest energy that is looked at, so no onset is given. A clear window, in which it stays under 1 just above the plasmon, is looked for only where the plasmon lies under 5 eV.", "At 633 nm, depending on the polarisation, it reflects 66% across c and 64% along c, a contrast of 2 points.", "The absorption of a small sphere of it in water has no strong, clear peak between 0.5 and 5 eV, but rises to 55 μm² per μm³ by 5 eV. The sphere's plasmon needs ε₁ near −3.5 and a small ε₂.", "From 1.61 eV to 1.77 eV, ε₁ is negative for one polarisation and positive for another. But to count as hyperbolic it has to be larger in size than ε₂ in both, and no such range is 0.05 eV wide. Within that stretch it comes nearest at 1.71 eV, where ε is 0.90 + 33i across c and −2.0 + 29i along c."]}, "run_times": {"this_property": ["r²SCAN single point with independent-particle optics (12 atoms, 245 k-points, 178 bands, k·p interpolation between the k-points): 2.9 min on 4 vCPUs (Intel Xeon)."]}}